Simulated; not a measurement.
{"formula": "CaGd2O4", "space_group": "Cmcm", "property": "magnetic ordering temperature, exchange couplings and magnons", "method": {"name": "r²SCAN fit to collinear orders' energies, with a classical Monte Carlo", "program": "The DFT code and UppASD 6.0.2", "known_error": "Our tests had too few crystals with such spins to give its error."}, "notes": ["The couplings are from the energies of collinear orders, with the relaxed crystal held. 13 runs were made, in cells of up to 28 atoms. The k-meshes have 24 to 48 points.", "The magnons are from linear spin-wave theory without anisotropy.", "The Curie–Weiss temperature is much rougher than an ordering temperature, and can have the wrong sign where couplings compete.", "A coupling's neighbours are the number of such pairs that an atom of its first site has, on average.", "With the same couplings, quantum spins S would have mean-field and Curie–Weiss temperatures (S + 1)/S times as large as these classical ones.", "The model leaves out the spins' dipolar energy, which matters where they order at a few kelvin.", "The remaining notes are on the crystal's structure and ground state.", "The gap in r²SCAN is typically 20 to 30% too narrow, by our tests.", "r²SCAN can choose the wrong magnetic order, or give one to a crystal that really has none."], "caution": "Some of these results are doubtful; see the notes after them.", "structure": {"cell": {"a": 3.344, "b": 11.167, "c": 11.009}, "sites": [["Ca", "4c", 0, 0.1125, 0.25], ["Gd", "8f", 0, 0.368, 0.0753], ["O", "4a", 0, 0, 0], ["O", "4c", 0, 0.4711, 0.25], ["O", "8f", 0, 0.268, 0.6144]], "relaxed_in": "r²SCAN", "starting_structure": "a calculated one from the Materials Project"}, "values": {"neel_temperature_K": 3.9, "mean_field_temperature_K": 13, "curie_weiss_temperature_K": -9.9, "model_keeps_the_order": true, "magnon_bandwidth_meV": 1.1, "fastest_magnon_speed_km_per_s": 0.3, "slowest_magnon_speed_km_per_s": 0.1, "mean_spins_with_what_they_induce_μB": {"Gd": 7.0}, "chief_couplings": [{"pair": "Gd–Gd", "distance_Å": 3.34, "neighbours": 2, "spins": "parallel", "J_meV": 0.2}, {"pair": "Gd–Gd", "distance_Å": 3.38, "neighbours": 1, "spins": "opposed", "J_meV": 0.27}, {"pair": "Gd–Gd", "distance_Å": 3.53, "neighbours": 2, "spins": "opposed", "J_meV": -1.39}, {"pair": "Gd–Gd", "distance_Å": 3.85, "neighbours": 1, "spins": "opposed", "J_meV": -0.09}, {"pair": "Gd–Gd", "distance_Å": 4.76, "neighbours": 2, "spins": "opposed", "J_meV": -0.17}, {"pair": "Gd–Gd", "distance_Å": 5.1, "neighbours": 2, "spins": "opposed", "J_meV": 0.0}, {"pair": "Gd–Gd", "distance_Å": 5.83, "neighbours": 4, "spins": "parallel", "J_meV": 0.0}]}, "ground_state": {"method": "r²SCAN", "program": "dft", "energy_above_hull_meV_per_atom": 92, "magnetic_order": "antiferromagnetic"}, "notes_on_the_results": {"notes": ["They are fitted to E = −Σ J e·e over pairs of unit vectors, so a positive J favours parallel spins. There are 7 couplings, out to 5.8 Å, which take in those of longer bonds. The model lacks a coupling between spins two steps apart along a row of neighbours, at 6.7 Å, which no order in a merely doubled cell can show. The fit misses the energies by 0.00 meV per spin, where those energies span 2.9 meV per spin.", "All of one atom's couplings add up to: Gd +3.31 meV. In such a sum each counts as positive where it favours this order. In the model, parallel spins lie 2.9 meV per spin above this order, with the structure held.", "In the model this order is stable against every small turn, so no spiral, canting or other order lies lower. But the coupling that the model lacks, two steps along a row, can turn such an order into a spiral, and usually lowers the ordering temperature. So a spiral isn't ruled out for the crystal.", "The remaining notes are on the crystal's structure and ground state.", "Another structure of this formula, one from the Materials Project in space group Pnma, lies 17 meV per atom below the crystal.", "In rougher runs, whose k-points may differ, another magnetic order lies only 1.5 meV per Gd above the one that is given, and has a gap in r²SCAN that is about 0.3 eV narrower."]}, "run_times": {"this_property": ["r²SCAN single point, 8 runs (spin-polarised): from 16 s (14 atoms, 48 k-points) to 32 s (28 atoms, 24 k-points) on 4 vCPUs (AMD EPYC), summing to 3.4 min.", "r²SCAN single point, 5 runs (28 atoms, 24 k-points, spin-polarised): 8 to 15 s each on 16 vCPUs (AMD EPYC), summing to 54 s.", "UppASD, classical Heisenberg Monte Carlo temperature scan with the model's ground state and spin waves (4 spins and 28 couplings per cell, supercells of some thousands of spins): 31 s on 16 vCPUs (AMD EPYC).", "Together these used 36 vCPU-minutes."]}}